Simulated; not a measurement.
{"material": "amorphous Al₇₁La₁₅Ba₁₄ oxynitride with 32% N", "nominal_atomic_percent": {"Al": 31.8, "Ba": 6.27, "La": 6.72, "N": 17.67, "O": 37.54}, "how_its_cells_were_made": "The learned potential PET-MAD-S 1.6 cooled 6 melts of about 101 atoms (starting temperature 3300 to 3900 K) at 72 to 85 K/ps, with its pressure corrected to DFT's, to 45% of their starting temperature, and then to 300 K in a few ps. VASP, in r²SCAN+rVV10 without spin, then relaxed each glass's atoms and volume at 0 K. Springs kept the hot anions from pairing. So fast a quench leaves more disorder than a real glass has, and the composition may really crystallise or unmix.", "cell": "Number 3 of 6. One cell's values scatter about the glass's.", "atoms_in_the_cell": {"Al": 33, "Ba": 6, "La": 7, "N": 18, "O": 39}, "structure": {"method": "A learned potential's quench, last relaxed in r²SCAN+rVV10 by our DFT code.", "cubic_cell_side_angstrom": 11.352, "positions_angstrom": {"Al": [[5.24, 7.61, 5.89], [9.74, 7.01, 2.26], [7.97, 10.8, 9.82], [9.13, 6.13, 8.6], [4.99, 2.93, 4.99], [5.51, 6.4, 0.84], [1.0, 5.98, 8.87], [4.33, 5.71, 3.51], [1.74, 7.94, 3.58], [3.34, 1.26, 9.88], [11.25, 10.59, 10.69], [6.57, 4.87, 9.74], [2.27, 4.37, 4.04], [10.6, 0.13, 5.24], [7.78, 10.1, 6.12], [8.72, 4.99, 3.32], [10.8, 7.22, 11.06], [8.7, 9.55, 0.66], [2.04, 10.74, 3.27], [4.81, 0.36, 5.19], [6.26, 1.96, 10.89], [1.31, 0.24, 7.9], [7.69, 7.66, 10.79], [2.83, 8.46, 8.04], [2.74, 9.65, 5.88], [2.08, 0.78, 0.65], [4.69, 0.81, 2.27], [4.14, 6.37, 9.85], [6.23, 3.66, 1.5], [1.0, 8.32, 1.29], [0.74, 5.62, 2.22], [10.31, 9.51, 3.68], [10.45, 0.15, 2.07]], "Ba": [[10.5, 9.04, 7.75], [9.3, 3.34, 11.34], [3.12, 3.82, 7.51], [0.09, 6.25, 5.63], [10.42, 2.99, 7.12], [6.7, 1.72, 7.61]], "La": [[6.2, 8.45, 8.45], [4.34, 9.25, 0.59], [2.94, 4.5, 0.46], [6.8, 8.89, 3.41], [7.5, 5.37, 6.18], [7.6, 1.49, 3.65], [10.91, 2.96, 3.56]], "N": [[8.03, 4.66, 8.51], [3.95, 4.33, 4.68], [0.85, 6.56, 0.68], [4.03, 8.67, 6.65], [0.18, 11.12, 3.59], [2.22, 6.17, 3.44], [9.18, 7.65, 0.58], [9.52, 9.94, 5.36], [6.86, 3.71, 11.11], [5.02, 4.99, 1.92], [9.13, 10.17, 2.31], [2.32, 9.16, 2.26], [6.28, 6.57, 10.49], [6.58, 11.21, 5.29], [5.77, 1.84, 1.3], [7.14, 9.48, 10.85], [11.19, 8.02, 2.93], [10.3, 5.17, 2.37]], "O": [[0.38, 0.22, 0.74], [5.71, 6.49, 7.16], [4.49, 1.75, 6.27], [3.22, 10.9, 4.73], [0.19, 11.17, 9.14], [5.01, 1.62, 9.67], [0.65, 4.71, 7.76], [9.45, 6.57, 6.95], [9.34, 4.39, 4.87], [10.69, 6.27, 9.58], [7.87, 10.43, 8.0], [4.98, 1.55, 3.84], [1.04, 3.79, 5.12], [7.66, 3.79, 2.6], [7.64, 1.13, 10.08], [6.88, 8.52, 5.96], [3.87, 6.75, 0.24], [1.5, 8.73, 5.1], [9.51, 10.54, 10.73], [2.46, 2.26, 11.14], [5.21, 7.06, 4.25], [2.4, 1.46, 8.43], [5.97, 7.88, 1.63], [5.25, 10.49, 2.36], [0.26, 0.63, 6.57], [9.57, 1.55, 5.0], [4.82, 4.78, 9.32], [6.68, 3.22, 5.38], [0.28, 8.91, 11.09], [8.45, 7.65, 9.16], [2.07, 10.05, 7.51], [3.94, 8.1, 9.35], [2.47, 5.57, 9.68], [1.54, 3.92, 2.38], [9.68, 1.7, 1.99], [2.84, 0.67, 2.23], [1.37, 7.48, 8.02], [8.34, 6.74, 3.38], [3.01, 11.13, 10.86]]}}, "density": {"method": "The volume that VASP's r²SCAN+rVV10 gave after the learned potential's quench.", "known_error": "It was 4% from the measured density (root mean square) in 45 oxide glasses and dense films.", "g_per_cm3": 4.04}, "thermal_conductivity": {"method": "Calculated by the harmonic theory of Allen and Feldman, in r²SCAN+rVV10 without spin, by our plane-wave PAW DFT code. That relaxed the cell's atoms again at its volume, to 0.003 eV/Å, and found its force constants by perturbation theory, at 500 eV and Γ. They were interpolated to 4×4×4 wavevectors, with the long-ranged forces of the Born charges. A mode's diffusivity sums its couplings to the others by the heat flux, and we gave that sum's delta function a Gaussian's standard deviation of 1.2 meV, which is four spacings of the lower half of the modes. The modes have Bose–Einstein statistics, and the structure is frozen at every temperature. Anharmonicity, the long free paths of sound waves, any electrons' heat and a film's interfaces are left out.", "known_error": "It usually reads low, and it failed its check on films. For about 55 bulk oxide glasses at room temperature, it gave a median 0.8 of the measured value, and 0.65 to 1.1 for eight in ten. About a quarter of those were measured as diffusivities, which we multiplied by our own heat capacities. For 19 oxide and nitride films the median was 0.8 too, but that range was 0.5 to 1.6, and it predicted the changes between one laboratory's films no better than assuming none. In–Zn and In–Ga–Zn oxides read 0.45 to 0.75, and no oxide of Hf or Zr could be checked. Other temperatures are nearly unchecked, and the cold values can be much lower still, as Si₃N₄'s was at 100 K.", "at_300_k_w_per_m_k": 0.799, "along_x_y_and_z_at_300_k_w_per_m_k": [0.801, 0.732, 0.865], "by_temperature_w_per_m_k": {"100 K": 0.347, "150 K": 0.517, "200 K": 0.643, "250 K": 0.734, "300 K": 0.799, "400 K": 0.883, "500 K": 0.93, "600 K": 0.959}}, "dielectric_response": {"method": "Perturbation theory in r²SCAN+rVV10 by our DFT code, on a shifted 2×2×2 mesh, with the ions' part from the harmonic modes at Γ. One soft mode can dominate that part in a cell.", "known_error": "These weren't themselves checked against measurements. In 356 oxide cells both constants were a median 2% above those of a method in VASP, whose static constant erred by about 25% against measured oxides. That one was 1.6 to 1.8 times too high for five of nine films with much La or Zr, and only 0.4 to 0.6 of the four highest measured constants, those of Nb₂O₅, SrTa₂O₆, LaLuO₃ and a bismuth borate.", "electronic_dielectric_constant": 3.57, "static_dielectric_constant": 12.6, "mean_born_charges_e": {"Al": 2.49, "Ba": 2.65, "La": 3.93, "N": -2.38, "O": -2.12}}, "run_times": ["r²SCAN+rVV10 relaxation, perturbation theory with a field and Allen–Feldman sums in our DFT code (103 atoms): 499 s on 16 vCPUs (AMD EPYC)."]}